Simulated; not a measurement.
{"formula": "CaZrS3", "space_group": "Pnma", "property": "self-trapping of a carrier as a small polaron", "of": {"carrier": "electron"}, "method": {"name": "r²SCAN supercell at one k-point, searched from several distortions in PBEsol, with the carrier's self-interaction avoided by taking its energy from an orbital of the distorted, neutral cell and its forces from a run with a twentieth of it", "program": "VASP 6.6.1, with our DFT code for the permittivities", "known_error": "In 34 cases in oxides and halides, of which only three were free holes, it agreed with measurement on whether a carrier traps itself."}, "notes": ["A starting distortion around a single atom was calculated for Zr, and for no other element.", "The remaining notes are on the crystal's structure and ground state.", "The gap in r²SCAN is typically 20 to 30% too narrow, by our tests."], "values": {"trapping_energy_eV": 0.0}, "structure": {"cell": {"a": 7.056, "b": 9.623, "c": 6.556}, "sites": [["Ca", "4c", 0.0921, 0.25, 0.4671], ["Zr", "4a", 0, 0, 0], ["S", "4c", 0.4648, 0.25, 0.6253], ["S", "8d", 0.1904, 0.5635, 0.683]], "relaxed_in": "r²SCAN", "starting_structure": "a calculated one from the Materials Project"}, "ground_state": {"method": "r²SCAN", "program": "our DFT code", "energy_above_hull_meV_per_atom": 29, "magnetic_order": "none"}, "notes_on_the_results": {"notes": ["The supercell has 60 atoms, and its images lie 9.6 Å apart. In that cell, at one mean-value k-point, away from Γ, VASP relaxed one starting distortion with PBEsol, in which it never bound the electron, and then that one with r²SCAN. In r²SCAN, at that k-point, the undistorted cell's lowest empty orbital is 88% on Zr and 9% on S, counting only what lies within spheres about the atoms, which would miss much of it if it is s-like.", "No self-trapped electron was found. From the likeliest starting structure it spread too far to count as localised in both functionals, even when the forces that it exerts on the atoms were artificially increased. So the trapping energy is given as 0. A large polaron, wider than the cell, isn't ruled out."]}, "run_times": {"this_property": ["Our DFT code, r²SCAN single point (20 atoms, 24 k-points): 12 s on 4 vCPUs (AMD EPYC).", "Our DFT code, r²SCAN DFPT Γ-point phonons, permittivity and Born charges with their ground state (20 atoms, 36 k-points, 210-point k-mesh for the density and further k-points of its own for the field's response): 2.6 min on 16 vCPUs (AMD EPYC).", "pydefect, finite-size charge corrections: 2 s on 4 vCPUs (Intel Xeon)."]}}